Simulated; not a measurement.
{"formula": "LiUSb2S6", "space_group": "P2_1/c", "property": "electric field gradients and quadrupole couplings", "method": {"name": "r²SCAN+rVV10", "program": "dft", "known_error": "In our tests on 74 crystals, none a known magnet or with a U, 83 quadrupole couplings lay typically 10% from the measured ones, but small ones can be far off, and in four salts with nearly degenerate d orbitals Fe's Mössbauer splittings were mostly 1.6 to 3 times too large."}, "notes": ["The gradients are for atoms at rest. Vzz is the tensor's principal value of largest size. A coupling is the size of eQVzz/h, for the isotope's tabulated quadrupole moment Q (Stone, IAEA, INDC(NDS)-0833, 2021). A site's number counts its element's sites in the structure's order.", "Spin–orbit coupling is left out, which can move the gradients at and beside U and Sb. In our tests it moved some heavy elements' by next to nothing, and Bi's in Bi₂Se₃ by over half.", "The gradients are those of the magnetic state, whose order, uneven filling of the orbitals or slight distortion can give a site a gradient or an asymmetry that the structure's symmetry forbids. Where it makes a site's atoms differ, the largest is given. An NQR line leaves out the hyperfine field of that order, which would split it.", "The remaining notes are on the crystal's structure and ground state.", "A partly filled 5f shell has several states in r²SCAN, and a calculation can end in one that is up to 0.1 eV per atom above the lowest, with another gap and another ranking of the magnetic orders.", "The ground state's moments on uranium are the spins alone, without the orbital moments that spin–orbit coupling brings. The real moments on uranium, and their order, may be quite different, or they may vanish.", "r²SCAN puts the filled 5f levels of uranium too high and the empty ones too low, so the real gap may be much wider than r²SCAN's.", "With spin–orbit coupling a gap in r²SCAN+rVV10 is usually too narrow, so it needn't be nearer the real one than the gap without.", "r²SCAN+rVV10 can choose the wrong magnetic order, or give one to a crystal that really has none."], "caution": "The crystal's structure or ground state is in some doubt; see the notes after the results.", "values": {"sites": {"Li": {"Vzz_1e21_V_per_m2": -0.064, "asymmetry": 0.69, "isotope": "7Li", "quadrupole_coupling_size_MHz": 0.062, "highest_NQR_line_MHz": 0.034}, "U": {"Vzz_1e21_V_per_m2": null}, "Sb": {"Vzz_1e21_V_per_m2": -14.5, "asymmetry": 0.17, "Vzz_axis": "at 45° to its shortest bond (to S)", "isotope": "121Sb", "quadrupole_coupling_size_MHz": 190, "highest_NQR_line_MHz": 56.6}, "S1": {"Vzz_1e21_V_per_m2": 8.7, "asymmetry": 0.23, "isotope": "33S", "quadrupole_coupling_size_MHz": 14.6, "highest_NQR_line_MHz": 7.36}, "S2": {"Vzz_1e21_V_per_m2": 9.69, "asymmetry": 0.69, "isotope": "33S", "quadrupole_coupling_size_MHz": 16.3, "highest_NQR_line_MHz": 8.76}, "S3": {"Vzz_1e21_V_per_m2": 10.4, "asymmetry": 0.25, "isotope": "33S", "quadrupole_coupling_size_MHz": 17.4, "highest_NQR_line_MHz": 8.82}}}, "structure": {"cell": {"a": 6.76, "b": 7.349, "c": 11.861, "beta": 125.28}, "sites": [["Li", "2a", 0, 0, 0], ["U", "2d", 0.5, 0, 0.5], ["Sb", "4e", 0.1977, 0.1226, 0.6845], ["S", "4e", 0.1261, 0.0508, 0.2483], ["S", "4e", 0.2054, 0.6825, 0.042], ["S", "4e", 0.394, 0.211, 0.085]], "relaxed_in": "r²SCAN+rVV10", "starting_structure": "a calculated one from the Alexandria database"}, "ground_state": {"method": "r²SCAN+rVV10", "program": "dft", "energy_above_hull_meV_per_atom": 65, "magnetic_order": "antiferromagnetic", "kind_of_order_is_decided_in_this_method": false}, "notes_on_the_results": {"notes": ["In 10²¹ V/m², Vzz comes out as +21.5 (asymmetry 0.06) at U. That isn't given as a value, since the f shell may be partly filled, and this calculation can't be relied on for which of its orbitals are filled.", "By Löwdin's projections, Sb's p orbital along the axis of Vzz holds 0.85 electrons, and the two across it 0.72 each on average. These counts move charge from anions to cations, so they compare only between sites with like neighbours, and to about 0.03 electron. In our tests an imbalance of under 0.2 electron followed the gradient poorly.", "The remaining notes are on the crystal's structure and ground state.", "The magnetic order is undecided, since the lowest states are too close to rank with confidence.", "The gap depends on the order: in r²SCAN+rVV10 and on the same k-points, another state, with a net moment of 1.0 μB per formula unit, has a gap that is 0.13 eV narrower."]}, "run_times": {"this_property": ["r²SCAN+rVV10 single point with electric field gradients (20 atoms, 90 k-points, spin-polarised): 3.9 min on 16 vCPUs (AMD EPYC).", "r²SCAN+rVV10 single point (20 atoms, 90 k-points, spin-polarised): 3.9 min on 16 vCPUs (AMD EPYC).", "Together these used 2.1 vCPU-hours."]}}